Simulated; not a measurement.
{"formula": "Pd3AuZn8", "space_group": "C2/m", "property": "electric field gradients and quadrupole couplings", "method": {"name": "r²SCAN", "program": "our DFT code", "known_error": "These runs use's own PAW data, which differ from the ground state's."}, "notes": ["The gradients are for atoms at rest. Vzz is the tensor's principal value of largest size. A coupling is the size of eQVzz/h, for the isotope's tabulated quadrupole moment Q (Stone, IAEA, INDC(NDS)-0833, 2021). A site's number counts its element's sites in the structure's order.", "Spin–orbit coupling is left out, which can move the gradients at and beside Au. In our tests it moved some heavy elements' by next to nothing, and Bi's in Bi₂Se₃ by over half."], "caution": "Some of these results are doubtful; see the notes after them.", "values": {"sites": {"Pd1": {"Vzz_1e21_V_per_m2": -4.54, "asymmetry": 0.16, "isotope": "105Pd", "quadrupole_coupling_size_MHz": 72.4, "highest_NQR_line_MHz": 21.6}, "Pd2": {"Vzz_1e21_V_per_m2": -5.64, "asymmetry": 0.06, "isotope": "105Pd", "quadrupole_coupling_size_MHz": 90.0, "highest_NQR_line_MHz": 27.0}, "Au": {"Vzz_1e21_V_per_m2": -16.9, "asymmetry": 0.01, "Vzz_axis": "towards a neighbouring Pd", "isotope": "197Au", "quadrupole_coupling_size_MHz": 224, "highest_NQR_line_MHz": 112}, "Zn1": {"Vzz_1e21_V_per_m2": 3.66, "asymmetry": 0.13, "isotope": "67Zn", "quadrupole_coupling_size_MHz": 10.8, "highest_NQR_line_MHz": 3.23}, "Zn2": {"Vzz_1e21_V_per_m2": 3.15, "asymmetry": 0.82, "isotope": "67Zn", "quadrupole_coupling_size_MHz": 9.28, "highest_NQR_line_MHz": 2.53}, "Zn3": {"Vzz_1e21_V_per_m2": 2.73, "asymmetry": 0.41, "isotope": "67Zn", "quadrupole_coupling_size_MHz": 8.07, "highest_NQR_line_MHz": 2.35}}}, "structure": {"cell": {"a": 5.51, "b": 8.389, "c": 7.396, "beta": 88.58}, "sites": [["Pd", "2a", 0, 0, 0], ["Pd", "4h", 0, 0.2452, 0.5], ["Au", "2b", 0, 0.5, 0], ["Zn", "4i", 0.1804, 0, 0.6691], ["Zn", "4i", 0.3165, 0, 0.3464], ["Zn", "8j", 0.2038, 0.2465, 0.171]], "relaxed_in": "r²SCAN", "starting_structure": "a calculated one from the Alexandria database"}, "ground_state": {"method": "r²SCAN", "program": "our DFT code", "energy_above_hull_meV_per_atom": 64, "magnetic_order": "none"}, "notes_on_the_results": {"notes": ["By Löwdin's projections in our DFT code, Au's d orbitals hold 9.76 electrons, and dxy + dx²−y² − (dxz + dyz)/2 − dz² is +0.01, with z along the axis of Vzz. These counts move charge from anions to cations, so they compare only between sites with like neighbours, and to about 0.03 electron. A positive imbalance makes Vzz more positive, but uneven p orbitals, which aren't counted, often outweigh it.", "The gradient at Pd1 and Pd2 is what is left of large parts that cancel. In our repeats of gradients over 0.3 × 10²¹ V/m² that passed our other checks, our DFT code's and VASP's sizes differed by over a quarter at 3 of 36 sites of Pd.", "The gradient at Au is less sure than the known error says. Those of linear gold(I) were 11 to 38% too small, and those of square-planar gold(III) up to 1.9 mm/s off, most of all where the measured one is near zero.", "At Pd1, Pd2, Zn1, Zn2 and Zn3, a coarser mesh of k-points may change the gradient by up to a quarter, or by 0.04 × 10²¹ V/m² where it is small.", "Where the asymmetry is near 1, Vzz's sign and axis say little."]}, "run_times": {"this_property": ["Our DFT code, r²SCAN single point with electric field gradients (12 atoms, 1,183 k-points): 23 s on 16 vCPUs (Intel Xeon).", "Our DFT code, r²SCAN single point with electric field gradients on a coarser k-mesh as a check (12 atoms, 540 k-points): 44 s on 4 vCPUs (Intel Xeon).", "Our DFT code, r²SCAN single point (12 atoms, 540 k-points): 19 s on 16 vCPUs (AMD EPYC).", "Together these used 14 vCPU-minutes."]}}